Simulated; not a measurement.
{"formula": "CuMnTeO6", "space_group": "Pc", "property": "magnetic ordering temperature, exchange couplings and magnons", "method": {"name": "r²SCAN+U (U = 3 eV on Cu and 1.7 eV on Mn) fit to collinear orders' energies, with a classical Monte Carlo", "program": "The DFT code and UppASD 6.0.2", "known_error": "On oxides and fluorides with a U it was mostly too low, and came within a quarter of the measured ordering temperature for 7 of 9 in our first test but only 1 of 11 in a second, where it gave 0.1 to 2 times the measured one, and it was far too high for a ferromagnetic iodide."}, "notes": ["These values belong to the calculated collinear order, which may well not be the real one, and another order would have others.", "The couplings are from the energies of collinear orders, with the relaxed crystal held. 22 runs were made, in cells of up to 72 atoms. The k-meshes have 36 to 60 points.", "Without a U, this fit gave KCuF₃ five times its measured temperature, so with spins on Cu its temperatures may be far too high.", "The model leaves out anisotropy, which can hold a collinear order against a small gain.", "The Curie–Weiss temperature is much rougher than an ordering temperature, and can have the wrong sign where couplings compete.", "A coupling's neighbours are the number of such pairs that an atom of its first site has, on average.", "With a U the couplings and magnons may still be too strong. Classical spins order too low, which can hide that in the temperature.", "The values leave out spin–orbit coupling.", "The remaining notes are on the crystal's structure and ground state.", "In our tests on ten oxides and oxychlorides of divalent Cu, the gap in r²SCAN with a U missed measured ones by 0.4 eV on average, and was from 1.0 too narrow to 0.4 too wide.", "r²SCAN+U can choose the wrong magnetic order, or give one to a crystal that really has none.", "Where Cu is beyond divalent, the gap and the moments can be false: r²SCAN with a U gave both to LaCuO₃, whose films are paramagnetic metals (Wang et al., arXiv:2504.07369, 2025).", "With a U, an order of the d orbitals can distort a crystal far more than it really does."], "caution": "Some of these results are doubtful; see the notes after them.", "structure": {"cell": {"a": 4.562, "b": 4.561, "c": 9.962, "beta": 115.95}, "sites": [["Cu", "2a", 0, 0.2492, 0], ["Mn", "2a", 0.3324, 0.26, 0.3313], ["Te", "2a", 0.6669, 0.2393, 0.6671], ["O", "2a", 0.0242, 0.4372, 0.8281], ["O", "2a", 0.3117, 0.0634, 0.4968], ["O", "2a", 0.3761, 0.4647, 0.1766], ["O", "2a", 0.6184, 0.0313, 0.8235], ["O", "2a", 0.6835, 0.4366, 0.4981], ["O", "2a", 0.9733, 0.0635, 0.1703]], "relaxed_in": "r²SCAN+U (U = 3 eV on Cu and 1.7 eV on Mn)", "starting_structure": "a calculated one from the Alexandria database"}, "values": {"curie_temperature_K": null, "mean_field_temperature_K": null, "curie_weiss_temperature_K": 21, "model_keeps_the_order": false, "magnon_bandwidth_meV": null, "mean_spins_with_what_they_induce_μB": {"Cu": 1.0, "Mn": 3.0}, "chief_couplings": [{"pair": "Cu–Mn", "distance_Å": 2.97, "neighbours": 1, "spins": "opposed", "J_meV": 0.87}, {"pair": "Cu–Mn", "distance_Å": 3.55, "neighbours": 1, "spins": "opposed", "J_meV": -1.02}, {"pair": "Cu–Mn", "distance_Å": 3.57, "neighbours": 1, "spins": "opposed", "J_meV": 1.94}, {"pair": "Cu–Mn", "distance_Å": 3.61, "neighbours": 1, "spins": "opposed", "J_meV": -4.56}, {"pair": "Cu–Mn", "distance_Å": 5.4, "neighbours": 1, "spins": "opposed", "J_meV": 1.83}, {"pair": "Cu–Mn", "distance_Å": 5.48, "neighbours": 1, "spins": "opposed", "J_meV": -2.96}, {"pair": "Mn–Mn", "distance_Å": 4.56, "neighbours": 2, "spins": "parallel", "J_meV": -1.14}, {"pair": "Mn–Mn", "distance_Å": 4.56, "neighbours": 2, "spins": "parallel", "J_meV": 0.7}, {"pair": "Mn–Mn", "distance_Å": 5.44, "neighbours": 2, "spins": "parallel", "J_meV": 2.82}, {"pair": "Mn–Mn", "distance_Å": 5.52, "neighbours": 2, "spins": "parallel", "J_meV": 1.38}, {"pair": "Cu–Cu", "distance_Å": 4.56, "neighbours": 2, "spins": "parallel", "J_meV": 2.31}, {"pair": "Cu–Cu", "distance_Å": 5.48, "neighbours": 2, "spins": "parallel", "J_meV": 2.03}]}, "ground_state": {"method": "r²SCAN+U", "program": "dft", "energy_above_hull_meV_per_atom": 11, "magnetic_order": "ferrimagnetic"}, "notes_on_the_results": {"notes": ["Some of its fitted couplings may be false, so none of these values can be relied on.", "They are fitted to E = −Σ J e·e over pairs of unit vectors, so a positive J favours parallel spins. There are 16 couplings, out to 5.5 Å, which take in those of longer bonds. Of the couplings, 4 are too small to tell from none, and taken as none. The fit misses the energies by 0.53 meV per spin, where those energies span 11 meV per spin. So large a misfit could hide weak couplings that matter, so the results are rough.", "All of one atom's couplings add up to: Cu +12.6, Mn +11.4 meV. In such a sum each counts as positive where it favours this order. In the model, parallel spins lie 3.9 meV per spin above this order, with the structure held.", "Cooled in UppASD, the model ends in a spiral or canted state, 1.4 meV per spin below this order. That gain is 18.5% of the cooled state's energy. In that state the Cu–Mn pairs at 3.57 Å that are opposed in this order have a mean cosine of +0.81, and the Cu–Cu pairs at 4.56 Å that are parallel in this order have a mean cosine of −0.60.", "In a classical Monte Carlo (UppASD) the cooled state orders at 37 K, against 63 K in mean field. Since that state isn't the collinear order that was calculated, neither of its temperatures is given as a value. In a ferrimagnet the Curie–Weiss temperature describes only the susceptibility far above the transition, and says little about the transition itself.", "The fit has strong couplings of opposite signs at about 5.4 Å. They may stand in for a longer bond that it lacks, in which case its ordering temperature and magnons may be far off.", "With the same couplings, quantum spins that all had one S would have mean-field and Curie–Weiss temperatures (S + 1)/S times as large as these classical ones. But the model's moments differ in size, and if the real spins do too, no such factor holds.", "The remaining notes are on the crystal's structure and ground state.", "The crystal's relaxation began in space group P4_2nm with 18 atoms in the primitive cell, and didn't keep that symmetry."]}, "run_times": {"this_property": ["r²SCAN+U single point, 22 runs (spin-polarised): from 30 s (36 atoms, 60 k-points) to 3.0 min (72 atoms, 36 k-points) on 16 vCPUs (AMD EPYC), summing to 30 min.", "UppASD, classical Heisenberg Monte Carlo temperature scan with the model's ground state (8 spins and 48 couplings per cell, supercells of some thousands of spins): 40 s on 16 vCPUs (AMD EPYC).", "Together these used 8.0 vCPU-hours."]}}